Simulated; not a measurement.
{"formula": "Sc2Te3", "space_group": "C2/c", "property": "electric field gradients and quadrupole couplings", "method": {"name": "r²SCAN+rVV10", "program": "dft", "known_error": "In our tests on 74 crystals, 83 quadrupole couplings of various elements lay typically 10% from the measured ones, and within 25% four times in five, though small ones can be far off."}, "notes": ["The gradients are for atoms at rest. Vzz is the tensor's principal value of largest size. A coupling is the size of eQVzz/h, for the isotope's tabulated quadrupole moment Q (Stone, IAEA, INDC(NDS)-0833, 2021). A site's number counts its element's sites in the structure's order.", "Spin–orbit coupling is left out, which can move the gradients at and beside Te. In our tests it moved some heavy elements' by next to nothing, and Bi's in Bi₂Se₃ by over half.", "The remaining notes are on the crystal's structure and ground state.", "With spin–orbit coupling a gap in r²SCAN+rVV10 is usually too narrow, so it needn't be nearer the real one than the gap without."], "caution": "The crystal's structure or ground state is in some doubt; see the notes after the results.", "structure": {"cell": {"a": 7.188, "b": 12.359, "c": 7.095, "beta": 109.49}, "sites": [["Sc", "4e", 0, 0.25, 0.25], ["Sc", "4e", 0, 0.5861, 0.25], ["Te", "4c", 0.25, 0.25, 0], ["Te", "8f", 0.2468, 0.4162, 0.5005]], "relaxed_in": "r²SCAN+rVV10", "starting_structure": "a calculated one from the Alexandria database"}, "values": {"sites": {"Sc1": {"Vzz_1e21_V_per_m2": 0.9, "asymmetry": 0.31, "Vzz_axis": "towards a neighbouring Te", "isotope": "45Sc", "quadrupole_coupling_size_MHz": 4.8, "highest_NQR_line_MHz": 1.02}, "Sc2": {"Vzz_1e21_V_per_m2": -2.05, "asymmetry": 0.12, "Vzz_axis": "towards a neighbouring Te", "isotope": "45Sc", "quadrupole_coupling_size_MHz": 10.9, "highest_NQR_line_MHz": 2.33}, "Te1": {"Vzz_1e21_V_per_m2": -12.5, "asymmetry": 0.15}, "Te2": {"Vzz_1e21_V_per_m2": 5.03, "asymmetry": 0.3}}}, "ground_state": {"method": "r²SCAN+rVV10", "program": "dft", "energy_above_hull_meV_per_atom": 40, "magnetic_order": "none"}, "notes_on_the_results": {"notes": ["The remaining notes are on the crystal's structure and ground state.", "The crystal lies 40 meV per atom above another structure of this formula, a measured one (COD 9008008) in space group Fddd.", "In r²SCAN+rVV10, a gap as narrow as this crystal's is often half the real one, or less."]}, "run_times": {"this_property": ["r²SCAN+rVV10 single point with electric field gradients (10 atoms, 135 k-points): 11 s on 16 vCPUs (AMD EPYC)."]}}